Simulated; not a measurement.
{"material": "amorphous Ge₁₃Se₈₇", "family": "selector and phase-change alloys", "design": {"base": "Se", "second": "Ge", "second_percent": 13, "third": null, "third_percent": 0, "fourth": null, "fourth_percent": 0}, "nominal_atomic_percent": {"Ge": 13.0, "Se": 87.0}, "method": "A learned potential (a NEP) cooled 6 melts of about 100 atoms (starting temperature 1200 K) at 0.7 K/ps, under 0.3 GPa, and another, PET-MAD, annealed them. r²SCAN+rVV10 then relaxed each glass's atoms and volume at 0 K. The melts were cooled under a load, which was chosen to bring six trial glasses near their measured densities. So fast a quench leaves more disorder than a real glass has, and the composition may really crystallise or unmix. VASP then calculated the cells in r²SCAN+rVV10 at one k-point, without spin. A cell counts as relaxed if no force is over 0.15 eV/Å. A learned potential proposes how the ions follow a strain or a field, and directions in which it slides are pinned. That can leave one cell's modulus a fifth too high. The moduli are Voigt's averages, an upper bound. Neighbours are counted within 0.4 Å of the sum of their covalent radii but not across four-membered rings, and their means are over the atoms. The mean bond length averages each kind of bond's median. The formation energy is from the elements' crystals and molecules, whose runs had their own cutoff and k-meshes, with no correction. The electrons' responses are plain r²SCAN's. The spectrum is of independent electrons on a finer mesh, with the empty bands raised by HSE06's shift. Tauc's line is fitted where α is 100,000 to 400,000 per cm. The index is at 1550 nm, from that spectrum alone. The index leaves out the defects' absorption, below the Tauc gap or under 0.25 eV in r²SCAN. A nearly gapless cell's index can be a fifth from the others'.", "check_against_measurements": {"summary": "Against measurements on chalcogenide films and glasses, this method's mean error, and its root-mean-square error in a change, were: density 3% low and 4% (32 cases, and 1 with no value); Young's modulus 14% low and 20% (32 cases); index 7% high and 11% (18 cases); dielectric constant κ 4% high and 24% (8 cases, and 2 with no value); Tauc gap 22% low and 29% (27 cases). Over amorphous materials of all sorts, they were 1% high and 2% for 50 bond lengths, and 1% high and 13% for 53 coordination numbers. Between like materials the Tauc gap did no better than predicting no change. There were too few cases to judge dielectric constant κ. No formation energy or thermal conductivity was compared.", "properties": {"density": {"bar": "met", "least_change_taken_as_resolved": "10%"}, "Young's modulus": {"bar": "missed, with an error in a change of 20%, against a bar of 13% and 44% for predicting no change", "least_change_taken_as_resolved": "22%"}, "refractive index": {"bar": "missed, with an error in a change of 11%, against a bar of 3.5% and 22% for predicting no change", "least_change_taken_as_resolved": "13%"}, "mean bond length": {"bar": "missed, with an error in a change of 2.7% among films, against a bar of 2% and 22% for predicting no change", "least_change_taken_as_resolved": "4%"}, "mean coordination number": {"bar": "missed, with an error in a change of 13% (15% among films), against a bar of 10% and 69% for predicting no change", "least_change_taken_as_resolved": "17%"}}, "failed": {"Tauc gap, between like materials": "an error in a change of 29%, against a bar of 9% and 24% for predicting no change"}}, "remarks": ["Tauc's line is fitted to the cells' mean r²SCAN spectrum of independent electrons, raised by that much, where α is 100,000 to 400,000 cm⁻¹."], "density_g_per_cm3": {"mean": 4.188, "standard_error": 0.028, "cells": 6}, "youngs_modulus_gpa": {"mean": 12.026, "standard_error": 0.888, "cells": 6}, "refractive_index": {"mean": 2.506, "standard_error": 0.019, "cells": 4}, "static_dielectric_constant": {"mean": 7.641, "standard_error": 0.14, "cells": 4}, "tauc_gap_ev": {"mean": 1.704, "standard_error": 0.045, "cells": 4}, "mean_coordination": {"mean": 2.26, "standard_error": 0.0, "cells": 6}, "mean_bond_length_angstrom": {"mean": 2.37, "standard_error": 0.0, "cells": 6}, "formation_energy_ev_per_atom": {"mean": -0.028, "standard_error": 0.001, "cells": 6}, "reuss_lower_bound_on_youngs_modulus_gpa": 10.346, "neighbours": {"Ge": {"Se": {"number": 4.0, "median_distance_angstrom": 2.386}}, "Se": {"Ge": {"number": 0.598, "median_distance_angstrom": 2.386}, "Se": {"number": 1.402, "median_distance_angstrom": 2.356}}}, "spectrum": {"note": "Near and below the gap it includes the defect states that so fast a quench leaves.", "photon_energy_ev": [0.7, 1.2, 1.7, 2.2, 2.7, 3.2, 3.7, 4.2, 4.7], "epsilon_2": [0.0, 0.0, 0.005, 1.316, 3.907, 5.965, 7.1, 6.79, 5.74]}, "notes_on_the_results": {"remarks": ["HSE06's highest filled and lowest empty levels at Γ, which may be a defect's, lie 1.89, 2.05, 1.95, 1.81 eV apart in the cells. It puts the six levels on each side of the gap 0.64 eV further apart, on average, than r²SCAN does.", "The cells' own indices are 2.479, 2.472, 2.516, 2.555, and those cells' mean density is 4.162 g/cm³."]}, "run_times": ["melt and quench on a learned NEP in LAMMPS, and an anneal on PET-MAD-S 1.6, 6 runs (100 atoms): 1,017 to 1,176 s each on 4 vCPUs (AMD EPYC).", "r²SCAN+rVV10 relaxation in VASP, 6 runs (100 atoms): 419 to 1,394 s each on 16 vCPUs (AMD EPYC, Intel Xeon).", "r²SCAN response to a field in VASP, 4 runs (100 atoms): 1,556 to 2,713 s each on 16 vCPUs (AMD EPYC, Intel Xeon).", "r²SCAN+rVV10 force constants in VASP, 4 runs (100 atoms): 527 to 713 s each on 16 vCPUs (AMD EPYC).", "r²SCAN+rVV10 elastic constants in VASP, 6 runs (100 atoms): 712 to 1,462 s each on 16 vCPUs (AMD EPYC, Intel Xeon).", "HSE06 levels in VASP, 4 runs (100 atoms): 146 to 240 s each on 16 vCPUs (AMD EPYC, Intel Xeon).", "r²SCAN optical spectrum in VASP, 4 runs (100 atoms): 519 to 1,021 s each on 16 vCPUs (AMD EPYC)."]}